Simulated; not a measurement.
{"formula": "RbYb(SO4)2", "space_group": "P2/c", "property": "electric field gradients and quadrupole couplings", "method": {"name": "r²SCAN", "program": "dft", "known_error": "In our tests on 74 crystals, none a known magnet or with a U, 83 quadrupole couplings lay typically 10% from the measured ones, but small ones can be far off, and in four salts with nearly degenerate d orbitals Fe's Mössbauer splittings were mostly 1.6 to 3 times too large."}, "notes": ["The gradients are for atoms at rest. Vzz is the tensor's principal value of largest size. A coupling is the size of eQVzz/h, for the isotope's tabulated quadrupole moment Q (Stone, IAEA, INDC(NDS)-0833, 2021). A site's number counts its element's sites in the structure's order.", "Spin–orbit coupling is left out, which can move the gradients at and beside Yb. In our tests it moved some heavy elements' by next to nothing, and Bi's in Bi₂Se₃ by over half.", "The gradients are those of the magnetic state, whose order, uneven filling of the orbitals or slight distortion can give a site a gradient or an asymmetry that the structure's symmetry forbids. Where it makes a site's atoms differ, the largest is given. An NQR line leaves out the hyperfine field of that order, which would split it.", "The remaining notes are on the crystal's structure and ground state.", "r²SCAN binds trivalent Yb too weakly, by about 0.6 eV for each Yb atom beyond its usual error, and divalent YbCl₂ by 0.4, in our tests against measurement. It also puts Yb's filled 4f levels too high, which narrows the gap of a compound of divalent Yb or closes it.", "Beside the open 4f shell of trivalent Ce, Eu or Yb, the gap in r²SCAN usually opens at the 4f levels, and was 4 to 8 times too narrow in our tests on five oxides.", "r²SCAN can choose the wrong magnetic order, or give one to a crystal that really has none."], "caution": "Some of these results are doubtful; see the notes after them.", "values": {"sites": {"Rb": {"Vzz_1e21_V_per_m2": 2.79, "asymmetry": 0.72, "Vzz_axis": "at 55° to its shortest bond (to O)", "isotope": "87Rb", "quadrupole_coupling_size_MHz": 9.01, "highest_NQR_line_MHz": 4.88}, "Yb": {"Vzz_1e21_V_per_m2": null}, "S": {"Vzz_1e21_V_per_m2": -2.85, "asymmetry": 0.92, "isotope": "33S", "quadrupole_coupling_size_MHz": 4.78, "highest_NQR_line_MHz": 2.7}, "O1": {"Vzz_1e21_V_per_m2": 12.6, "asymmetry": 0.13, "isotope": "17O", "quadrupole_coupling_size_MHz": 7.78, "highest_NQR_line_MHz": 2.33}, "O2": {"Vzz_1e21_V_per_m2": 12.8, "asymmetry": 0.22, "isotope": "17O", "quadrupole_coupling_size_MHz": 7.9, "highest_NQR_line_MHz": 2.35}, "O3": {"Vzz_1e21_V_per_m2": 13.9, "asymmetry": 0.05, "isotope": "17O", "quadrupole_coupling_size_MHz": 8.59, "highest_NQR_line_MHz": 2.57}, "O4": {"Vzz_1e21_V_per_m2": 13.3, "asymmetry": 0.27, "isotope": "17O", "quadrupole_coupling_size_MHz": 8.26, "highest_NQR_line_MHz": 2.44}}}, "structure": {"cell": {"a": 8.791, "b": 5.093, "c": 7.64, "beta": 95.54}, "sites": [["Rb", "2e", 0, 0.187, 0.25], ["Yb", "2f", 0.5, 0.1009, 0.25], ["S", "4g", 0.2855, 0.3229, 0.8431], ["O", "4g", 0.1433, 0.3143, 0.9236], ["O", "4g", 0.2815, 0.1524, 0.6846], ["O", "4g", 0.3239, 0.4043, 0.2982], ["O", "4g", 0.4185, 0.2091, 0.9593]], "relaxed_in": "r²SCAN", "starting_structure": "a guess, made by putting other elements into another crystal's structure, and relaxing or resizing it with learned potentials"}, "ground_state": {"method": "r²SCAN", "program": "dft", "energy_above_hull_meV_per_atom": 0, "magnetic_order": "ferromagnetic", "kind_of_order_is_decided_in_this_method": false}, "notes_on_the_results": {"notes": ["In 10²¹ V/m², Vzz comes out as −4.79 (asymmetry 0.89) at Yb. That isn't given as a value, since the f shell may be partly filled, and this calculation can't be relied on for which of its orbitals are filled.", "Where the asymmetry is near 1, Vzz's sign and axis say little.", "The remaining notes are on the crystal's structure and ground state.", "The magnetic order is undecided, since the lowest states are too close to rank with confidence."]}, "run_times": {"this_property": ["r²SCAN single point with electric field gradients (24 atoms, 120 k-points, spin-polarised): 47 s on 16 vCPUs (AMD EPYC)."]}}